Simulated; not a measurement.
{"formula": "Hf3In3Al2", "space_group": "P-62m", "property": "orbital make-up of the electronic states", "method": {"name": "r²SCAN, with Löwdin's projections of the states", "program": "our DFT code", "known_error": "In our tests on 61 crystals, our DFT code and VASP agreed within 0.05 eV on a centre and 1 point on a share nine times in ten, but another choice of orbitals often changes a share by 10 to 60% of itself, and typically moves a centre by 0.1 eV, or by 0.3 for an early metal's d and 0.7 for a metal's p."}, "notes": ["Our DFT code projects the states on free atoms' orbitals, made orthogonal by Löwdin's method, and our own script averages over energy, so counts and shares are approximate.", "A shell's centre is the mean energy of the middle 80% of its filled states, over all its element's atoms, and its marks are the means around their 10% and 90% points. Its count includes its share of the bonds, so a formally empty shell has one too.", "Energies are from the Fermi level, and states are counted down to −17 eV. A shell may have gaps between its marks, so its centre is a mean and needn't be a level. Weight in a distant band can pull a mark far out, and the centre too.", "Densities of states are of both spins, and are converged to about 5%, except beside narrow peaks and in dips. Those at the Fermi level are averaged over about 0.1 eV, so beside a steep edge they take in its tail.", "The rest of the states lies in shells that aren't named, such as most elements' outer s, or in no orbital, as between the atoms. Most metals' empty p shells aren't projected on, so their neighbours' counts and shares take in part of that weight.", "These states are calculated without spin–orbit coupling, which would split Hf 5d and In 5p."], "values": {"filled_shells": {"Hf 5d": {"electrons_per_atom": 3.2, "centre_eV": -2.39, "lower_mark_eV": -5.9, "upper_mark_eV": -0.7}, "In 5s": {"electrons_per_atom": 1.0, "centre_eV": -6.41, "lower_mark_eV": -9.1, "upper_mark_eV": -2.6}, "In 5p": {"electrons_per_atom": 2.1, "centre_eV": -3.58, "lower_mark_eV": -7.6, "upper_mark_eV": -1.2}, "Al 3p": {"electrons_per_atom": 2.2, "centre_eV": -3.44, "lower_mark_eV": -7.5, "upper_mark_eV": -1.0}}, "states_at_the_fermi_level_per_eV_per_atom": 0.45, "mean_states_per_eV_per_atom_in_ranges_from_the_fermi_level": {"−1.5 to 0 eV": 0.46, "−0.3 to 0 eV": 0.23, "0 to 0.3 eV": 0.84, "0 to 1.5 eV": 0.7}, "shares_at_the_fermi_level_percent": {"Hf 5d": 72, "In 5p": 11, "Al 3p": 8, "In 5s": 2, "the rest": 8}, "states_at_the_fermi_level_per_eV_per_atom_of_its_element": {"Hf 5d": 0.87, "In 5s": 0.019, "In 5p": 0.13, "Al 3p": 0.14}}, "structure": {"cell": {"a": 7.663, "c": 3.219}, "sites": [["Hf", "3f", 0.3991, 0, 0], ["In", "3g", 0.7587, 0, 0.5], ["Al", "2d", "1/3", "2/3", 0.5]], "relaxed_in": "r²SCAN", "starting_structure": "a calculated one from the Alexandria database"}, "ground_state": {"method": "r²SCAN", "program": "our DFT code", "energy_above_hull_meV_per_atom": 90, "magnetic_order": "none"}, "notes_on_the_results": {"notes": ["Within 1.5 eV of the Fermi level the density of states, per eV and atom and averaged over about 0.1 eV, is highest (1.05) at +1.15 eV. Within 1.5 eV of the Fermi level it is lowest (0.19) at −0.25 eV.", "The remaining notes are on the crystal's structure and ground state.", "Spin–orbit coupling takes the ground state's density of states at the Fermi level from 0.45 to 0.34 per eV per atom."]}, "run_times": {"this_property": ["Our DFT code, r²SCAN single point with density of states (8 atoms, 396 k-points, 2,000-point k-mesh for the density of states): 2.3 min on 4 vCPUs (Intel Xeon)."]}}